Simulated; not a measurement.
{"formula": "Ca2MnWN4", "space_group": "Pmn2_1", "property": "altermagnetism and spin splitting", "method": {"name": "r²SCAN", "program": "dft", "known_error": "Its classing of a given order agreed with a second analysis for all 137 antiferromagnets in our tests, so it is as sure as the calculated order and structure."}, "notes": ["In the calculated order, spins are opposed in half of the Mn–Mn pairs at 4.95 Å and in all at 5.43 Å. The real crystal's pattern can be another.", "The values leave out spin–orbit coupling.", "The remaining notes are on the crystal's structure and ground state.", "r²SCAN can choose the wrong magnetic order, or give one to a crystal that really has none."], "caution": "The crystal's structure or ground state is in some doubt; see the notes after the results.", "structure": {"cell": {"a": 7.095, "b": 6.337, "c": 5.435}, "sites": [["Ca", "4b", 0.2475, 0.1811, 0], ["Mn", "2a", 0, 0.3327, 0.4887], ["W", "2a", 0, 0.6608, 0.9772], ["N", "2a", 0, 0.3939, 0.119], ["N", "2a", 0, 0.628, 0.6397], ["N", "4b", 0.2266, 0.8079, 0.0504]], "relaxed_in": "r²SCAN", "starting_structure": "a calculated one from the Alexandria database"}, "values": {"is_altermagnet": false, "largest_spin_moment_within_a_sphere_μB": 3.77, "best_other_order_less_best_altermagnet_meV_per_magnetic_atom": -32}, "ground_state": {"method": "r²SCAN", "program": "dft", "energy_above_hull_meV_per_atom": 21, "magnetic_order": "antiferromagnetic"}, "notes_on_the_results": {"notes": ["It isn't an altermagnet, since a translation takes one spin's atoms to the other's, which makes the two spins' bands the same at every k-point. Of the orders that were searched, the best altermagnet lies 32 meV per Mn higher. That compares the best order of each sort on the structure and k-points of the search's rougher runs, and so leaves out what each gains by relaxing.", "The remaining notes are on the crystal's structure and ground state.", "Without a U, the gap in r²SCAN of a compound with moments on an open d shell can be several times too narrow."]}}